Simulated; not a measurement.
{"formula": "NbAs", "space_group": "P-6m2", "property": "Bader charges", "method": {"name": "r²SCAN, with Bader's analysis of the density", "program": "our DFT code", "known_error": "In our tests on over 100 crystals, our DFT code's and VASP's mean charges of an element differed by 0.01 e in the median, and by about 0.3 e at most, in perchlorates, where our DFT code's match a calculation with all the electrons."}, "notes": ["A Bader charge is not an oxidation state: in a salt it's usually smaller, and in an alloy it also counts how the atoms share the space.", "Our own script averages the atoms' charges, and gives any maximum of the density on a bond between two like atoms of a non-metal or metalloid to those atoms.", "Electrons between the atoms, as in an electride, count as an atom's unless the density has a maximum there."], "values": {"mean_charges_e": {"Nb": 1.11, "As": -1.11}, "mean_basin_volumes_Å3": {"Nb": 15.2, "As": 20.0}}, "structure": {"cell": {"a": 3.427, "c": 3.461}, "sites": [["Nb", "1a", 0, 0, 0], ["As", "1d", "1/3", "2/3", 0.5]], "relaxed_in": "r²SCAN", "starting_structure": "a calculated one from the Alexandria database"}, "ground_state": {"method": "r²SCAN", "program": "our DFT code", "energy_above_hull_meV_per_atom": 6, "magnetic_order": "none"}, "notes_on_the_results": {"notes": ["The remaining notes are on the crystal's structure and ground state.", "The crystal lies 6 meV per atom above another structure of this formula, a measured one (COD 1537320) in space group I4_1md."]}, "run_times": {"this_property": ["Our DFT code, r²SCAN single point with Bader charges (2 atoms, 19×19×19 k-mesh): 11 s on 4 vCPUs (AMD EPYC)."]}}